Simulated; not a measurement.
{"series": "Ru(Cp)* + H* → Ru* + CpH* (CpH is cyclopentadiene, C5H6) (Cp is cyclopentadienyl, C5H5), on the clean faces of conductors", "what_changes": "the face", "about": "These values are gathered from the members' own records, and the series may have further members that aren't given here. A pair of members is compared in the methods that have both. The methods disagree on it if two put it in opposite orders, each by more than any stated margin, and it's otherwise too close to tell if one is within that margin. Signs are counted likewise. A percentage is null where the mean size is within the margin. Agreement between methods doesn't show that they're right.", "quantities": [{"quantity": "the reaction's energy, in eV", "methods_and_checks": ["Plane-wave PAW DFT. rev-vdW-DF2 made the structures and vibrations, from starts that learned potentials proposed, and r²SCAN+rVV10, optB88-vdW and RPBE are single points on those structures. optB88-vdW is close kin to rev-vdW-DF2, so their agreement shows little, and RPBE has no dispersion, so it binds large fragments too weakly. A star marks what is adsorbed. Each fragment is alone in its cell on a clean face, where a film that grows is crowded and rough. Energies are electronic, with no zero-point energy unless they say so. Against 9 binding energies of H, O and small molecules on Ru, Rh and Ir, derived from measurements, the mean absolute error was 0.33 eV (29% of the mean size) in rev-vdW-DF2, 0.49 (43%) in r²SCAN+rVV10, 0.33 (29%) in optB88-vdW and 0.29 (25%) in RPBE. In rev-vdW-DF2, all of them were too strong. RPBE's error is mostly that of NH₃ and two alkanes, which it binds too weakly or not at all. In rev-vdW-DF2, 7 differences between them of over 0.2 eV (0.61 on average) were 25% off, and 100% had the right sign. So rev-vdW-DF2 missed our pass mark (0.2 eV and 25%, with differences under 50% off and 85% right in sign). Trends between faces are barely tested. No measured case had a halogen, a precursor or a large ligand, or was on Mo or a compound. In all 26 whole reactions that were checked against tabulated enthalpies (of metal halides, carbonyls and RuO₄), all four methods put the way from the gaseous precursor to the film too far uphill, by a mean 1.6 to 1.9 eV a molecule (47% to 57% of the mean size). Their spread doesn't show this error, and how it's shared among the steps is unknown."], "members": [{"member": "CsCl-type RuSi(110)", "rev-vdW-DF2": 1.31, "r²SCAN+rVV10": 1.29, "optB88-vdW": 1.34, "RPBE": 1.62}, {"member": "Ru(0001)", "rev-vdW-DF2": 0.64, "r²SCAN+rVV10": 0.68, "optB88-vdW": 0.69, "RPBE": 1.18}, {"member": "Ru(10-11)", "rev-vdW-DF2": 0.45, "r²SCAN+rVV10": 0.47, "optB88-vdW": 0.58, "RPBE": 1.11}, {"member": "Ru(10-15)", "note": "Ru(Cp)* has a ring that lies on the slab, and holds its Ru by only one carbon, so it's well on the way to splitting.", "rev-vdW-DF2": 0.8, "r²SCAN+rVV10": 0.9, "optB88-vdW": 0.72, "RPBE": 0.67}, {"member": "RuAl(100)", "rev-vdW-DF2": 1.43, "r²SCAN+rVV10": 1.66, "optB88-vdW": 1.33, "RPBE": 1.49}, {"member": "RuAl(110)", "rev-vdW-DF2": 1.2, "r²SCAN+rVV10": 1.42, "optB88-vdW": 1.22, "RPBE": 1.56}]}, {"quantity": "the barrier, as the rise from the reactants to the highest of them, the top and the products, in eV"}]}